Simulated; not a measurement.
{"property": "hyperfine couplings of a paramagnetic defect, as ESR and ENDOR would see them", "host": "α-Al₂O₃", "formula": "Al2O3", "defect": "F on a site of O next to Ga on a site of Al", "symbol": "F_O–Ga_Al", "charge": 0, "spin_S": "1/2", "method": "Every coupling is calculated by DFT, and not measured, in the plane-wave PAW program VASP 6.6.1 (a patched build), with the tensors as in Szász, Hornos, Marsman and Gali (Phys. Rev. B 88, 075202). Each is under its method's name: the screened hybrid HSE06; DD-PBE0, an unscreened hybrid with a share of 1/ε∞ = 0.322 of exact exchange (with ε∞ from r²SCAN in our DFT code); the meta-GGA r²SCAN; or the GGA PBEsol. With less exact exchange a trapped carrier tends to spread further. The cell has 190 sites, on r²SCAN's lattice from our DFT code, with the Γ point alone, a cutoff of 405 eV and the PAW files Al_GW, F, Ga_d_GW and O. The starting structure and the spin came from an earlier search over sites, shapes and spins, in r²SCAN and HSE06 in our DFT code. HSE06 relaxed it at that spin, aiming at forces under 0.05 eV/Å. Each method was then made self-consistent at that one structure and spin, from HSE06's orbitals. The contact term includes VASP's perturbative term for the core's polarisation at F and O, which VASP finds with a GGA's potential in every method. It leaves out the frozen core's polarisation at Al and Ga. The calculation is scalar-relativistic, with no spin–orbit coupling, and so has no g shift and no orbital term. It has no vibrations either. Nuclear spins, moments and abundances are from EasySpin's table, after Stone (IAEA INDC(NDS)-0658 and 0650).", "lab_check": "For nuclei other than transition-metal guests' own, the method passed its check against 73 measured couplings of 45 centres: HSE06's median error in a coupling's size was 7%, with 65 within 30%. DD-PBE0's was 7%, r²SCAN's 10% and PBEsol's 19%. HSE06's median error in 16 measured quadrupole couplings' sizes was 8%, and 58 of 71 centres had the point group of their source's model. Signs weren't checked, and many of the measured values were read from abstracts or from others' tables. Another 8 measured centres have no finished calculation.", "known_error": "In tests in HSE06 on a few centres, the largest coupling of the atom with the most spin changed by up to 7% in a cell twice as large (5 centres, in SiC, AlN, Si₃N₄ and HfO₂), by up to 3% with a higher cutoff and finer grids (9 centres), and by under 1% when relaxed further (10). In the first two of those tests, weaker couplings changed by up to 11% and 6%. All of those were at the Γ point. For five more centres in smaller cells of InGaZnO₄, In₂O₃ and ZnO, three of them at a mean-value point, the higher cutoff and finer grids changed none by over 4%. In narrower gaps the spin reaches further, and the errors are larger: for Se⁺ in Si, in PBEsol, 512 sites on a mesh changed the nearest Si's coupling by about 20%, and a weaker one by over a factor of two. Each PAW file was tested on a few small radicals or free ions, against all-electron X2C in PySCF in the same functional, with the coupling's operator by our own code. Each isotope below has VASP's error in a for the worst test with s-like spin, and for the worst with pure p or d spin, whose a comes from polarisation alone, where there was such a test. Those errors are percentages of the all-electron HSE06 value, and a positive one lies on the side away from zero. With p or d spin, much of r²SCAN's and PBEsol's difference from HSE06 in a is this error in the core's treatment, so b and the atoms' spins compare the functionals more fairly. The field gradients weren't tested in that way. Quadrupole couplings of B, Zn, Ga, Ge and In may be somewhat off. Searching 61 defects again, with three times the random moves, found a lower state at 7 of their 183 stable charges (4%).", "definitions": "Couplings are for H = S·A·I, with the state's whole spin S, and include the sign of the isotope's magnetic moment. The isotropic part a is the contact term. The axial part b is half of the dipolar principal value of largest size, so an axial tensor has a + 2b along its axis and a − b across it. At g = 2, 28.0 MHz splits a line by 1 mT. Vzz is the electric field gradient's principal value of largest size, and η is |Vxx − Vyy|/|Vzz|. In the methods other than HSE06, b and Vzz are from the principal values whose axes lie nearest to HSE06's. An atom's spin is the net spin, in electrons, of all the space that is nearer to it than to any other atom, so a vacancy's is shared among its neighbours. The parts by angular momentum are those within its PAW sphere, which misses much of a diffuse orbital and can take in some of a neighbour's. Places are in Å from the defect's middle. They and the axes are in the Cartesian frame of the primitive cell below. A small v is a vacancy.", "notes": ["In the search this charge was never the lowest, at any Fermi level in the gap, so it would be seen only out of equilibrium, as after light or irradiation.", "The quadrupole coupling of Al may be somewhat too small, through its PAW file."], "structure_in_HSE06": {"in_words": "One F lies 0.38 Å from a 4-fold site of O, with 3 Al at 1.80 to 2.10 Å, 1 Ga at 2.29 Å and 1 O at 2.32 Å. One Ga lies on a 6-fold site of Al, with 5 O at 1.93 to 2.25 Å and 1 F at 2.29 Å. Those two atoms are 2.29 Å apart.", "atoms_as_element_x_y_z_spin": ["F -0.55 0.92 -0.40 0.11", "Ga 0.55 -0.92 0.40 0.48", "Al 0.56 2.07 -1.24 0.00", "Al -1.97 0.63 -1.68 0.00", "O 2.33 -0.71 -0.32 0.09", "O -0.31 -2.49 -0.33 0.09", "O 1.21 -2.12 1.89 0.01", "Al -1.96 0.55 1.11 0.00", "O 1.27 0.49 1.95 0.05", "O -1.06 -0.77 1.97 0.06", "O -2.68 1.84 -0.31 0.00", "O -0.98 1.97 -2.51 0.00", "O -0.25 3.46 -0.33 0.00", "O -2.58 -0.65 -0.29 0.01", "O -1.17 2.04 1.84 0.00"]}, "spin_on_all_atoms_by_element": {"HSE06": {"Al": 0.03, "F": 0.11, "Ga": 0.48, "O": 0.38}, "DD-PBE0": {"Al": 0.02, "F": 0.12, "Ga": 0.48, "O": 0.38}, "r²SCAN": {"Al": 0.02, "F": 0.11, "Ga": 0.48, "O": 0.39}, "PBEsol": {"Al": 0.04, "F": 0.11, "Ga": 0.43, "O": 0.42}}, "isotopes": {"⁶⁹Ga": {"I": "3/2", "γ/2π_MHz/T": 10.248, "Q_barn": 0.171, "natural_abundance_percent": 60.108, "tests_on_radicals": {"with s-like spin": {"all_electron_a_in_HSE06_MHz": 1783, "VASP's_error_percent": {"HSE06": -1, "r²SCAN": -3, "PBEsol": 0}}, "with pure p spin": {"all_electron_a_in_HSE06_MHz": -310, "VASP's_error_percent": {"HSE06": 22, "r²SCAN": 31, "PBEsol": 5}}, "VASP's_error_in_b_in_HSE06_percent": -2}}, "¹⁹F": {"I": "1/2", "γ/2π_MHz/T": 40.078, "natural_abundance_percent": 100.0, "tests_on_radicals": {"with s-like spin": {"all_electron_a_in_HSE06_MHz": 999, "VASP's_error_percent": {"HSE06": -1, "r²SCAN": 7, "PBEsol": 0}}, "with pure p spin": {"all_electron_a_in_HSE06_MHz": 153, "VASP's_error_percent": {"HSE06": 32, "r²SCAN": 205, "PBEsol": 59}}, "VASP's_error_in_b_in_HSE06_percent": 1}}, "¹⁷O": {"I": "5/2", "γ/2π_MHz/T": -5.774, "Q_barn": -0.0256, "natural_abundance_percent": 0.038, "tests_on_radicals": {"with s-like spin": {"all_electron_a_in_HSE06_MHz": -275, "VASP's_error_percent": {"HSE06": 3, "r²SCAN": 15, "PBEsol": 6}}, "with pure p spin": {"all_electron_a_in_HSE06_MHz": -58.8, "VASP's_error_percent": {"HSE06": 5, "r²SCAN": 69, "PBEsol": 19}}, "VASP's_error_in_b_in_HSE06_percent": 2}}, "²⁷Al": {"I": "5/2", "γ/2π_MHz/T": 11.103, "Q_barn": 0.1466, "natural_abundance_percent": 100.0, "tests_on_radicals": {"with s-like spin": {"all_electron_a_in_HSE06_MHz": 640, "VASP's_error_percent": {"HSE06": -1, "r²SCAN": -5, "PBEsol": 0}}, "with pure p spin": {"all_electron_a_in_HSE06_MHz": -118, "VASP's_error_percent": {"HSE06": 4, "r²SCAN": 11, "PBEsol": -4}}, "VASP's_error_in_b_in_HSE06_percent": 0}}}, "about_the_shells": "No symmetry was imposed on the runs. The approximate point group has those of the crystal's operations that keep the nearby atoms within 0.07 Å (0.2 Å in a flexible network, if its bonds match), and the main spins and their couplings within 15%, in HSE06 or on a mesh if one was run. Spins and tensors are averaged over it, since the supercell and its k-point often have less symmetry than the defect. Where they split like nuclei by more than that, the group found is too low. A shell is the nuclei of one element that lie about as far from the defect's middle and whose principal values match within about 5% of the largest, by symmetry or by chance. Its values are their mean, and its place, neighbours and axis are those of one of them. Only the defect's own atoms, those with the most spin and the most strongly coupled are given, and none that lies nearly as close to the defect's image in the next cell. The values are for one frozen structure, whose spin can be gathered on fewer atoms than ESR finds. A real centre that hops or tunnels between like distortions shows their average, and one on another of the host's sites may differ.", "approximate_point_group": "C1", "shells": [{"nucleus": "⁶⁹Ga", "count": 1, "role": "the defect's own and the one with the most spin in HSE06", "place_Å": "0.55 -0.92 0.40", "neighbours": "5 O at 1.93 to 2.25 Å", "spin_on_each_atom": {"HSE06": 0.478, "DD-PBE0": 0.484, "r²SCAN": 0.479, "PBEsol": 0.43}, "spin_in_its_sphere_in_HSE06": {"s": 0.358, "p": 0.089, "d": 0.002}, "isotropic_a_MHz": {"HSE06": 7470, "DD-PBE0": 7582, "r²SCAN": 7482, "PBEsol": 6843}, "axial_b_MHz": {"HSE06": 54.3, "DD-PBE0": 56.8, "r²SCAN": 55.4, "PBEsol": 43.9}, "principal_values_in_HSE06_MHz": [7579, 7417, 7415], "axis_of_b_in_HSE06": "-0.56 0.74 -0.39", "quadrupole_coupling_eQVzz/h_MHz": {"HSE06": 16.6, "DD-PBE0": 17.5, "r²SCAN": 16.8, "PBEsol": 13.1}, "η_in_HSE06": 0.22}, {"nucleus": "¹⁹F", "count": 1, "role": "the defect's own", "place_Å": "-0.55 0.92 -0.40", "from_the_nearest_atom_with_the_most_spin_Å": 2.29, "neighbours": "3 Al at 1.80 to 2.10 Å", "spin_on_each_atom": {"HSE06": 0.114, "DD-PBE0": 0.115, "r²SCAN": 0.111, "PBEsol": 0.107}, "spin_in_its_sphere_in_HSE06": {"s": 0.013, "p": 0.04}, "isotropic_a_MHz": {"HSE06": 1337, "DD-PBE0": 1364, "r²SCAN": 1311, "PBEsol": 1255}, "core's_part_of_a_in_HSE06_MHz": -47.1, "axial_b_MHz": {"HSE06": 104, "DD-PBE0": 107, "r²SCAN": 107, "PBEsol": 96.9}, "principal_values_in_HSE06_MHz": [1546, 1233, 1231], "axis_of_b_in_HSE06": "-0.46 0.84 -0.28"}, {"nucleus": "¹⁷O", "count": 1, "place_Å": "-0.31 -2.49 -0.33", "from_the_nearest_atom_with_the_most_spin_Å": 1.94, "neighbours": "3 Al at 1.82 to 1.92 Å and 1 Ga at 1.94 Å", "spin_on_each_atom": {"HSE06": 0.093, "DD-PBE0": 0.093, "r²SCAN": 0.095, "PBEsol": 0.095}, "spin_in_its_sphere_in_HSE06": {"s": 0.013, "p": 0.067}, "isotropic_a_MHz": {"HSE06": -119, "DD-PBE0": -121, "r²SCAN": -120, "PBEsol": -114}, "core's_part_of_a_in_HSE06_MHz": 10.1, "axial_b_MHz": {"HSE06": -14.5, "DD-PBE0": -14.7, "r²SCAN": -14.9, "PBEsol": -14.2}, "principal_values_in_HSE06_MHz": [-148, -105, -104], "axis_of_b_in_HSE06": "0.30 0.94 0.15", "quadrupole_coupling_eQVzz/h_MHz": {"HSE06": 2.06, "DD-PBE0": 2.06, "r²SCAN": 1.98, "PBEsol": 1.98}, "η_in_HSE06": 0.82}, {"nucleus": "¹⁷O", "count": 1, "place_Å": "2.33 -0.71 -0.32", "from_the_nearest_atom_with_the_most_spin_Å": 1.93, "neighbours": "3 Al at 1.82 to 1.94 Å and 1 Ga at 1.93 Å", "spin_on_each_atom": {"HSE06": 0.085, "DD-PBE0": 0.085, "r²SCAN": 0.086, "PBEsol": 0.088}, "spin_in_its_sphere_in_HSE06": {"s": 0.012, "p": 0.061}, "isotropic_a_MHz": {"HSE06": -106, "DD-PBE0": -107, "r²SCAN": -107, "PBEsol": -103}, "core's_part_of_a_in_HSE06_MHz": 9.27, "axial_b_MHz": {"HSE06": -13.3, "DD-PBE0": -13.4, "r²SCAN": -13.6, "PBEsol": -13.0}, "principal_values_in_HSE06_MHz": [-132, -92.5, -92.5], "axis_of_b_in_HSE06": "0.99 -0.03 -0.13", "quadrupole_coupling_eQVzz/h_MHz": {"HSE06": 2.5, "DD-PBE0": 2.52, "r²SCAN": 2.39, "PBEsol": 2.32}, "η_in_HSE06": 0.23}, {"nucleus": "¹⁷O", "count": 1, "place_Å": "-1.06 -0.77 1.97", "from_the_nearest_atom_with_the_most_spin_Å": 2.25, "neighbours": "3 Al at 1.81 to 1.93 Å and 1 Ga at 2.25 Å", "spin_on_each_atom": {"HSE06": 0.065, "DD-PBE0": 0.064, "r²SCAN": 0.064, "PBEsol": 0.067}, "spin_in_its_sphere_in_HSE06": {"s": 0.008, "p": 0.042}, "isotropic_a_MHz": {"HSE06": -76.2, "DD-PBE0": -76.9, "r²SCAN": -77.2, "PBEsol": -73.9}, "core's_part_of_a_in_HSE06_MHz": 6.39, "axial_b_MHz": {"HSE06": -9.32, "DD-PBE0": -9.37, "r²SCAN": -9.46, "PBEsol": -9.26}, "principal_values_in_HSE06_MHz": [-94.8, -67.0, -66.8], "axis_of_b_in_HSE06": "-0.51 -0.02 0.86", "quadrupole_coupling_eQVzz/h_MHz": {"HSE06": 2.47, "DD-PBE0": 2.49, "r²SCAN": 2.32, "PBEsol": 2.22}, "η_in_HSE06": 0.71}, {"nucleus": "¹⁷O", "count": 1, "place_Å": "1.27 0.49 1.94", "from_the_nearest_atom_with_the_most_spin_Å": 2.21, "neighbours": "3 Al at 1.82 to 1.94 Å and 1 Ga at 2.21 Å", "spin_on_each_atom": {"HSE06": 0.054, "DD-PBE0": 0.054, "r²SCAN": 0.054, "PBEsol": 0.058}, "spin_in_its_sphere_in_HSE06": {"s": 0.006, "p": 0.037}, "isotropic_a_MHz": {"HSE06": -56.8, "DD-PBE0": -57.1, "r²SCAN": -58.2, "PBEsol": -56.4}, "core's_part_of_a_in_HSE06_MHz": 5.72, "axial_b_MHz": {"HSE06": -8.13, "DD-PBE0": -8.14, "r²SCAN": -8.3, "PBEsol": -8.25}, "principal_values_in_HSE06_MHz": [-73.1, -48.7, -48.6], "axis_of_b_in_HSE06": "0.46 0.35 0.81", "quadrupole_coupling_eQVzz/h_MHz": {"HSE06": 2.52, "DD-PBE0": 2.55, "r²SCAN": 2.34, "PBEsol": 2.24}, "η_in_HSE06": 0.63}, {"nucleus": "¹⁷O", "count": 1, "place_Å": "1.20 -2.12 1.89", "from_the_nearest_atom_with_the_most_spin_Å": 2.02, "neighbours": "3 Al at 1.85 to 1.98 Å and 1 Ga at 2.02 Å", "spin_on_each_atom": {"HSE06": 0.013, "DD-PBE0": 0.012, "r²SCAN": 0.012, "PBEsol": 0.016}, "spin_in_its_sphere_in_HSE06": {"s": 0.002, "p": 0.01}, "isotropic_a_MHz": {"HSE06": -14.6, "DD-PBE0": -13.8, "r²SCAN": -13.8, "PBEsol": -18.3}, "core's_part_of_a_in_HSE06_MHz": 1.49, "axial_b_MHz": {"HSE06": -2.48, "DD-PBE0": -2.43, "r²SCAN": -2.36, "PBEsol": -2.68}, "principal_values_in_HSE06_MHz": [-19.6, -12.1, -12.1], "axis_of_b_in_HSE06": "0.24 -0.63 0.74", "quadrupole_coupling_eQVzz/h_MHz": {"HSE06": 2.29, "DD-PBE0": 2.29, "r²SCAN": 2.17, "PBEsol": 2.14}, "η_in_HSE06": 0.62}, {"nucleus": "²⁷Al", "count": 1, "place_Å": "-1.92 -2.19 2.72", "from_the_nearest_atom_with_the_most_spin_Å": 3.62, "neighbours": "6 O at 1.82 to 1.99 Å", "spin_on_each_atom": {"HSE06": 0.003, "DD-PBE0": 0.003, "r²SCAN": 0.003, "PBEsol": 0.004}, "spin_in_its_sphere_in_HSE06": {"s": 0.001, "p": 0.001, "d": 0.001}, "isotropic_a_MHz": {"HSE06": 12.3, "DD-PBE0": 11.3, "r²SCAN": 12.3, "PBEsol": 16.5}, "axial_b_MHz": {"HSE06": 0.77, "DD-PBE0": 0.77, "r²SCAN": 0.76, "PBEsol": 0.76}, "principal_values_in_HSE06_MHz": [13.9, 11.7, 11.4], "axis_of_b_in_HSE06": "0.40 0.88 -0.26", "quadrupole_coupling_eQVzz/h_MHz": {"HSE06": -3.91, "DD-PBE0": -3.96, "r²SCAN": -3.73, "PBEsol": -3.7}, "η_in_HSE06": 0.63}], "agreement_between_methods": {"about": "Each is against HSE06. The overlap is 1 − Σ|s − s′|/Σ(|s| + |s′|) over all atoms, and is 1 where their spins are the same. The counts and the mean are over the shells above that have a principal value of 5 MHz or more in HSE06, and the mean is of the changes' sizes, in the principal value whose axis lies nearest to that of HSE06's largest.", "DD-PBE0": {"overlap_of_the_atoms'_spins": 0.99, "shells_with_the_same_sign_of_a": "8 of 8", "same_strongest_shell": true, "mean_change_in_the_largest_principal_value_percent": 2}, "r²SCAN": {"overlap_of_the_atoms'_spins": 0.99, "shells_with_the_same_sign_of_a": "8 of 8", "same_strongest_shell": true, "mean_change_in_the_largest_principal_value_percent": 2}, "PBEsol": {"overlap_of_the_atoms'_spins": 0.95, "shells_with_the_same_sign_of_a": "8 of 8", "same_strongest_shell": true, "mean_change_in_the_largest_principal_value_percent": 9}}, "host_crystal": {"space_group": "R-3c", "primitive_cell_Å": ["-4.7596 0.0000 0.0000", "2.3798 -4.1219 0.0000", "-2.3798 1.3740 4.3321"], "supercell_matrix": [[-2, -3, -1], [0, 2, -1], [3, 0, -1]], "nearest_image_Å": 12.7}, "run_times": ["a rough start in PBEsol or PBEsol+U, an HSE06 relaxation, and the couplings in HSE06 and then in the three other methods, in VASP (190 atoms): 4,822 s on 16 vCPUs (AMD EPYC)."]}